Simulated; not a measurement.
{"material": "amorphous Al₀.₉Si₀.₁N₁.₀₃ on InAlAs₂", "family": "amorphous insulators on silicon, germanium and other cubic channels", "design": {"channel": "InAlAs2", "host": "Al", "guest": "Si", "share": 0.1, "nitrogen": 1}, "what": "one periodic stack of amorphous Al₀.₉Si₀.₁N₁.₀₃ and InAlAs₂(001), with two interfaces", "formula": "Al110In24As40N106Si9", "method": "A stack is periodic, with two abrupt interfaces on InAlAs₂(001), and has no native oxide, interlayer, hydrogen or fixed charge. Both of the channel's faces end in Al and In. The insulator has just enough extra anions to take the electrons of the faces' cut bonds. The channel is an unstrained, ordered cell of eight atoms, and not a random alloy. The insulator was melted and quenched between the faces by the learned potential PET-MAD, with every mass set to 25 u, under restraints that keep the channel whole, its back bonds free of anions, the anions apart and the film unpolarised. Then r²SCAN relaxed it for up to about eight steps at one k-point, with the channel's inner planes held, and lined up the two sides by the potentials at their atoms. The insulator's edges are medians over 6 cells of the glass alone, which PET-MAD quenched and r²SCAN relaxed. They are from PBE0 with 1/ε∞ of exact exchange, in one snapshot of PET-MAD's zero-point and 300 K vibrations. The channel's edges are HSE06's at r²SCAN's lattice, with the valence edge raised as spin–orbit coupling raises r²SCAN's. The code is our DFT code, but for the channel's lattice and spin–orbit shift and the glass's ε∞, which are VASP's.", "check_against_measurements": {"summary": "This method failed its check, against internal photoemission from one group on 12 channels and photoemission from seven groups on silicon. Between channels, a change in the insulator's conduction edge over the channel's valence edge was 0.68 eV off (root mean square), where 0.5 was allowed and predicting no change gives 0.70. A change of insulator was 0.69 eV off for electrons, against 0.64, and 0.87 for holes, against 0.92. Without silica, both were about twice as far off as predicting no change. Against internal photoemission, the conduction edges of insulators other than silica lay 0.5 eV too low on silicon, on average, and 0.5 eV too high on germanium. Barriers for holes were 0.7 eV too high on average, and Al₂O₃'s and HfO₂'s on silicon 0.9 to 2.3 eV too high. Nine of the alloy channels weren't compared, SiGe among them. The channel's gap, which the barrier for electrons subtracts, is unchecked, as are the density, the permittivity and the bonds.", "properties": {}}, "caveats": ["The potential feels no long-range field, and it sets where the ions near the interface end up, and so the interface's dipole. Melting eight pairs again in r²SCAN moved their mean barriers by up to 0.7 eV, and the standard errors leave that out.", "A stack has a gap if r²SCAN gives it over 0.3 eV at its one k-point. The others are averaged in, and the mean is unsound if they are the majority.", "By our own rule, a cell is partly crystallised if its cations' strongest Bragg peak is over half a perfect crystal's. Glassy ones have 0.15 to 0.4 of it, and some lie between.", "The hybrid's gaps of these glasses can miss those of real films by about 2 eV either way. Silica's is 9.9 eV against a measured 8.9 (Afanas'ev and Stesmans, 2000)."], "this_stack": {"electron_barrier_ev": 0.765, "hole_barrier_ev": 1.609, "r2scan_gap_at_one_k_point_ev": 1.075}, "mean_of_all_stacks": {"electron_barrier_ev": 0.918, "hole_barrier_ev": 1.457, "percent_with_a_gap": 90.0}, "partly_crystallised": false, "strongest_bragg_peak_of_the_cations": 0.15, "mean_atom_of_the_channel_faces": {"bonds_to_insulator_anions": 1.938, "bonds_to_insulator_cations": 0.688, "bonds_along_the_face": 0.0, "share_with_under_four_bonds": 0.125}, "largest_force_left_ev_angstrom": 0.888, "quench_ps": 13.8, "structure_from_learned_potential": {"lattice_angstrom": [[11.771, 0.0, 0.0], [0.0, 11.771, 0.0], [0.0, 0.0, 33.284]], "sites_fractional": [["Al", 0.0145, 0.0858, 0.4661], ["In", 0.241, 0.2417, 0.4088], ["Al", 0.0903, 0.5458, 0.4436], ["In", 0.2657, 0.7843, 0.4333], ["Al", 0.5157, 0.9575, 0.4561], ["In", 0.7342, 0.2495, 0.4317], ["Al", 0.5144, 0.535, 0.4504], ["In", 0.768, 0.74, 0.4462], ["As", 0.1138, 0.3993, 0.3867], ["As", 0.4146, 0.1179, 0.3994], ["As", 0.1034, 0.8989, 0.3996], ["As", 0.4041, 0.64, 0.3985], ["As", 0.6037, 0.3933, 0.3972], ["As", 0.8924, 0.1244, 0.4023], ["As", 0.6279, 0.8672, 0.4018], ["As", 0.9145, 0.6285, 0.4031], ["Al", 0.9973, 0.2522, 0.3523], ["In", 0.2524, 0.9972, 0.3544], ["Al", 0.0106, 0.7602, 0.3553], ["In", 0.2701, 0.5202, 0.3511], ["Al", 0.5058, 0.2561, 0.3527], ["In", 0.7538, 0.0003, 0.3555], ["Al", 0.5119, 0.7566, 0.3532], ["In", 0.7625, 0.5115, 0.3565], ["As", 0.1142, 0.125, 0.3095], ["As", 0.3858, 0.375, 0.3095], ["As", 0.1142, 0.625, 0.3095], ["As", 0.3858, 0.875, 0.3095], ["As", 0.6142, 0.125, 0.3095], ["As", 0.8858, 0.375, 0.3095], ["As", 0.6142, 0.625, 0.3095], ["As", 0.8858, 0.875, 0.3095], ["Al", 0.0, 0.0, 0.2652], ["In", 0.25, 0.25, 0.2652], ["Al", 0.0, 0.5, 0.2652], ["In", 0.25, 0.75, 0.2652], ["Al", 0.5, 0.0, 0.2652], ["In", 0.75, 0.25, 0.2652], ["Al", 0.5, 0.5, 0.2652], ["In", 0.75, 0.75, 0.2652], ["As", 0.1142, 0.375, 0.221], ["As", 0.3858, 0.125, 0.221], ["As", 0.1142, 0.875, 0.221], ["As", 0.3858, 0.625, 0.221], ["As", 0.6142, 0.375, 0.221], ["As", 0.8858, 0.125, 0.221], ["As", 0.6142, 0.875, 0.221], ["As", 0.8858, 0.625, 0.221], ["Al", 0.0, 0.25, 0.1768], ["In", 0.25, 0.0, 0.1768], ["Al", 0.0, 0.75, 0.1768], ["In", 0.25, 0.5, 0.1768], ["Al", 0.5, 0.25, 0.1768], ["In", 0.75, 0.0, 0.1768], ["Al", 0.5, 0.75, 0.1768], ["In", 0.75, 0.5, 0.1768], ["As", 0.1142, 0.125, 0.1326], ["As", 0.3858, 0.375, 0.1326], ["As", 0.1142, 0.625, 0.1326], ["As", 0.3858, 0.875, 0.1326], ["As", 0.6142, 0.125, 0.1326], ["As", 0.8858, 0.375, 0.1326], ["As", 0.6142, 0.625, 0.1326], ["As", 0.8858, 0.875, 0.1326], ["Al", 0.9944, 0.0033, 0.0891], ["In", 0.2464, 0.2509, 0.0858], ["Al", 0.9945, 0.4995, 0.0867], ["In", 0.2513, 0.7465, 0.0854], ["Al", 0.4984, 0.9978, 0.0867], ["In", 0.7465, 0.2522, 0.0873], ["Al", 0.4927, 0.5063, 0.0899], ["In", 0.7443, 0.7496, 0.0854], ["As", 0.0966, 0.3707, 0.0407], ["As", 0.3813, 0.1163, 0.041], ["As", 0.0929, 0.8702, 0.0451], ["As", 0.3977, 0.6281, 0.0426], ["As", 0.6009, 0.3764, 0.0463], ["As", 0.8802, 0.1229, 0.0408], ["As", 0.6104, 0.8787, 0.0393], ["As", 0.8724, 0.6147, 0.0401], ["Al", 0.9894, 0.2409, 0.9911], ["In", 0.2022, 0.0216, 0.0041], ["Al", 0.9746, 0.7485, 0.9943], ["In", 0.269, 0.4772, 0.0098], ["Al", 0.4778, 0.268, 0.9984], ["In", 0.7799, 0.9626, 0.9961], ["Al", 0.5132, 0.8316, 0.9745], ["In", 0.7172, 0.505, 0.9967], ["Al", 0.7744, 0.7784, 0.9294], ["N", 0.034, 0.1945, 0.5768], ["Al", 0.6794, 0.5822, 0.6838], ["N", 0.2692, 0.5407, 0.9467], ["N", 0.2773, 0.2252, 0.6003], ["Al", 0.5186, 0.936, 0.6099], ["N", 0.1448, 0.407, 0.8031], ["Al", 0.0908, 0.3088, 0.7618], ["Al", 0.4506, 0.2491, 0.7236], ["Al", 0.5235, 0.2251, 0.6079], ["N", 0.1873, 0.6503, 0.4631], ["N", 0.9536, 0.012, 0.8906], ["Al", 0.4655, 0.4936, 0.8636], ["Al", 0.2371, 0.8298, 0.5894], ["N", 0.5047, 0.2247, 0.5486], ["N", 0.1022, 0.1538, 0.9646], ["Al", 0.0684, 0.0328, 0.9295], ["N", 0.5713, 0.5293, 0.7702], ["Al", 0.958, 0.1422, 0.8523], ["Al", 0.4545, 0.0143, 0.6769], ["Al", 0.7883, 0.8071, 0.7687], ["Al", 0.3354, 0.4065, 0.931], ["Al", 0.3757, 0.2277, 0.8794], ["N", 0.9783, 0.2958, 0.8714], ["Al", 0.9665, 0.3318, 0.5949], ["N", 0.7113, 0.3243, 0.796], ["N", 0.3647, 0.8014, 0.9591], ["Al", 0.6613, 0.2027, 0.6898], ["Al", 0.4169, 0.5895, 0.5314], ["N", 0.2151, 0.831, 0.533], ["N", 0.6491, 0.8531, 0.7421], ["Al", 0.405, 0.6556, 0.7228], ["Al", 0.8833, 0.6418, 0.6976], ["Al", 0.9411, 0.1986, 0.6714], ["N", 0.7485, 0.0768, 0.7671], ["Al", 0.6698, 0.4223, 0.7506], ["Al", 0.1984, 0.6298, 0.6587], ["N", 0.9772, 0.9991, 0.7342], ["Al", 0.665, 0.2186, 0.8491], ["Al", 0.7314, 0.0022, 0.8166], ["Al", 0.888, 0.7359, 0.5462], ["Al", 0.7804, 0.7778, 0.8476], ["N", 0.0692, 0.4296, 0.5712], ["N", 0.6765, 0.4747, 0.6403], ["Al", 0.9814, 0.9122, 0.8411], ["Al", 0.4349, 0.466, 0.7751], ["N", 0.5186, 0.5902, 0.6875], ["N", 0.7493, 0.7096, 0.6654], ["Al", 0.1603, 0.6923, 0.5158], ["Si", 0.5771, 0.8843, 0.9047], ["Al", 0.1953, 0.2125, 0.7024], ["N", 0.3654, 0.327, 0.7635], ["Al", 0.5233, 0.119, 0.9259], ["Si", 0.2208, 0.1003, 0.8072], ["Al", 0.2752, 0.409, 0.7215], ["N", 0.5348, 0.1081, 0.7127], ["N", 0.5089, 0.7144, 0.5223], ["Al", 0.9422, 0.1105, 0.5385], ["Al", 0.7717, 0.4868, 0.5644], ["Al", 0.8312, 0.0385, 0.7199], ["Si", 0.5308, 0.8346, 0.7749], ["Al", 0.7387, 0.4341, 0.8382], ["N", 0.7155, 0.9042, 0.883], ["Al", 0.5619, 0.5008, 0.5994], ["Al", 0.3012, 0.8517, 0.703], ["Al", 0.1525, 0.9775, 0.5399], ["N", 0.021, 0.6085, 0.6696], ["N", 0.8899, 0.5046, 0.8228], ["N", 0.264, 0.5709, 0.5425], ["N", 0.0212, 0.001, 0.5126], ["Al", 0.8346, 0.3023, 0.5204], ["Al", 0.6311, 0.1481, 0.5216], ["Al", 0.9397, 0.6166, 0.8683], ["Al", 0.2822, 0.0582, 0.4711], ["Al", 0.4629, 0.7058, 0.6516], ["N", 0.2268, 0.3175, 0.9066], ["N", 0.5606, 0.9667, 0.7998], ["N", 0.7889, 0.1133, 0.8528], ["Al", 0.2486, 0.216, 0.9485], ["N", 0.0148, 0.6549, 0.5323], ["N", 0.9516, 0.2204, 0.4963], ["Al", 0.1576, 0.7385, 0.8562], ["N", 0.3087, 0.9869, 0.8091], ["Al", 0.2954, 0.0718, 0.6237], ["N", 0.1762, 0.984, 0.5975], ["N", 0.3547, 0.4672, 0.8246], ["Si", 0.2847, 0.3404, 0.8091], ["N", 0.9065, 0.0709, 0.6283], ["N", 0.9362, 0.3464, 0.6492], ["N", 0.8169, 0.3301, 0.5783], ["N", 0.4279, 0.464, 0.4932], ["N", 0.8511, 0.4592, 0.514], ["Al", 0.1057, 0.2791, 0.489], ["Al", 0.0571, 0.4464, 0.6685], ["Al", 0.75, 0.7475, 0.6094], ["Al", 0.0142, 0.8409, 0.7288], ["N", 0.2204, 0.7134, 0.9033], ["Al", 0.4147, 0.7445, 0.8511], ["Si", 0.8931, 0.9281, 0.6456], ["N", 0.6835, 0.2925, 0.4941], ["Al", 0.7428, 0.203, 0.9661], ["N", 0.7698, 0.0871, 0.549], ["Al", 0.0269, 0.0977, 0.7716], ["Si", 0.6115, 0.6205, 0.8076], ["Al", 0.361, 0.9552, 0.926], ["N", 0.4058, 0.8139, 0.7466], ["Al", 0.2031, 0.801, 0.9517], ["Si", 0.8021, 0.0245, 0.8967], ["Al", 0.6703, 0.8403, 0.6864], ["Si", 0.5103, 0.762, 0.5703], ["N", 0.5897, 0.2386, 0.9577], ["N", 0.3432, 0.3236, 0.9788], ["N", 0.0695, 0.0517, 0.8226], ["Al", 0.7108, 0.4621, 0.4923], ["N", 0.3321, 0.2876, 0.687], ["N", 0.2933, 0.9973, 0.6773], ["N", 0.3203, 0.7122, 0.6774], ["Al", 0.53, 0.3622, 0.5225], ["N", 0.742, 0.6862, 0.8015], ["N", 0.6552, 0.5906, 0.4698], ["Al", 0.8488, 0.5955, 0.7756], ["Al", 0.7716, 0.3519, 0.6334], ["N", 0.8675, 0.8299, 0.9677], ["N", 0.8935, 0.8191, 0.6053], ["N", 0.5238, 0.8642, 0.6612], ["Al", 0.5996, 0.3683, 0.9218], ["Al", 0.2511, 0.5668, 0.7985], ["N", 0.585, 0.3355, 0.7114], ["N", 0.7802, 0.947, 0.6779], ["Al", 0.317, 0.3495, 0.6351], ["N", 0.0531, 0.5308, 0.8977], ["N", 0.8163, 0.198, 0.707], ["Al", 0.2566, 0.4504, 0.505], ["N", 0.3657, 0.918, 0.4658], ["Al", 0.7007, 0.9303, 0.5314], ["Al", 0.1207, 0.9892, 0.6955], ["N", 0.6748, 0.2148, 0.6332], ["Al", 0.6099, 0.0239, 0.7515], ["N", 0.761, 0.0701, 0.9415], ["Al", 0.1679, 0.5508, 0.5872], ["N", 0.6135, 0.7637, 0.9338], ["N", 0.2849, 0.2127, 0.8324], ["N", 0.5212, 0.732, 0.811], ["N", 0.2641, 0.7205, 0.8167], ["N", 0.0942, 0.6935, 0.9669], ["Al", 0.1601, 0.2905, 0.5693], ["N", 0.3605, 0.1229, 0.9231], ["N", 0.637, 0.5067, 0.9424], ["N", 0.8411, 0.8911, 0.8132], ["N", 0.5271, 0.1431, 0.8651], ["N", 0.8674, 0.2976, 0.9605], ["Al", 0.806, 0.2259, 0.7663], ["N", 0.1008, 0.4378, 0.4834], ["N", 0.448, 0.8887, 0.8756], ["N", 0.4562, 0.3693, 0.8967], ["N", 0.6332, 0.853, 0.5805], ["N", 0.1575, 0.1503, 0.4561], ["N", 0.2088, 0.4758, 0.64], ["N", 0.9101, 0.7284, 0.7439], ["N", 0.6176, 0.4717, 0.547], ["N", 0.0191, 0.8742, 0.6693], ["Al", 0.4526, 0.0106, 0.8373], ["N", 0.195, 0.9501, 0.9391], ["N", 0.4944, 0.6451, 0.6007], ["Al", 0.3436, 0.1922, 0.5468], ["Al", 0.5379, 0.4308, 0.6702], ["N", 0.5263, 0.9696, 0.9431], ["N", 0.9565, 0.2489, 0.7845], ["N", 0.4023, 0.8606, 0.5794], ["N", 0.0089, 0.758, 0.8497], ["N", 0.0932, 0.1351, 0.6702], ["N", 0.4698, 0.3795, 0.6224], ["Al", 0.6229, 0.6187, 0.9042], ["N", 0.7668, 0.6428, 0.5676], ["Al", 0.2736, 0.852, 0.7807], ["N", 0.7196, 0.3344, 0.8832], ["Al", 0.0997, 0.3822, 0.892], ["N", 0.8014, 0.6743, 0.8892], ["Al", 0.8583, 0.3201, 0.9072], ["N", 0.1592, 0.7044, 0.6106], ["Al", 0.9815, 0.3757, 0.8216], ["Al", 0.0025, 0.5008, 0.5238], ["Al", 0.3555, 0.9013, 0.5239], ["N", 0.1714, 0.8649, 0.7359], ["N", 0.2423, 0.2976, 0.5217], ["Al", 0.7796, 0.1337, 0.6022], ["N", 0.315, 0.5474, 0.7466], ["N", 0.4618, 0.0795, 0.6233], ["Al", 0.6656, 0.6767, 0.5205], ["N", 0.7838, 0.5301, 0.7266], ["N", 0.5971, 0.0106, 0.4984], ["Al", 0.0641, 0.0864, 0.6162], ["N", 0.2976, 0.0543, 0.5258], ["N", 0.1229, 0.3643, 0.7125], ["Al", 0.0202, 0.7469, 0.6337], ["N", 0.4554, 0.633, 0.8886], ["N", 0.6201, 0.5347, 0.8499], ["N", 0.7719, 0.7996, 0.5087], ["Si", 0.1431, 0.6065, 0.9297], ["Al", 0.3582, 0.6658, 0.9289], ["N", 0.1698, 0.1631, 0.7586]]}, "structure_after_r2scan": {"lattice_angstrom": [[11.771, 0.0, 0.0], [0.0, 11.771, 0.0], [0.0, 0.0, 33.284]], "sites_fractional": [["Al", 0.006, 0.0832, 0.4701], ["In", 0.2365, 0.2392, 0.4128], ["Al", 0.0949, 0.5374, 0.4452], ["In", 0.2658, 0.7773, 0.4352], ["Al", 0.5093, 0.9523, 0.46], ["In", 0.7307, 0.2311, 0.4384], ["Al", 0.5163, 0.5288, 0.4519], ["In", 0.7654, 0.7617, 0.447], ["As", 0.1132, 0.3967, 0.3873], ["As", 0.4133, 0.1209, 0.402], ["As", 0.105, 0.8932, 0.4007], ["As", 0.4052, 0.6355, 0.3994], ["As", 0.6214, 0.3939, 0.4018], ["As", 0.8909, 0.119, 0.4036], ["As", 0.6201, 0.8734, 0.4023], ["As", 0.906, 0.6222, 0.4086], ["Al", 0.9955, 0.2499, 0.3531], ["In", 0.2514, 0.9964, 0.3551], ["Al", 0.0122, 0.7591, 0.3552], ["In", 0.2694, 0.519, 0.3517], ["Al", 0.5061, 0.2551, 0.3542], ["In", 0.7527, 0.9998, 0.3554], ["Al", 0.5094, 0.7546, 0.3537], ["In", 0.7637, 0.5137, 0.3549], ["As", 0.1142, 0.125, 0.3095], ["As", 0.3858, 0.375, 0.3095], ["As", 0.1142, 0.625, 0.3095], ["As", 0.3858, 0.875, 0.3095], ["As", 0.6142, 0.125, 0.3095], ["As", 0.8858, 0.375, 0.3095], ["As", 0.6142, 0.625, 0.3095], ["As", 0.8858, 0.875, 0.3095], ["Al", 0.0, 0.0, 0.2652], ["In", 0.25, 0.25, 0.2652], ["Al", 0.0, 0.5, 0.2652], ["In", 0.25, 0.75, 0.2652], ["Al", 0.5, 0.0, 0.2652], ["In", 0.75, 0.25, 0.2652], ["Al", 0.5, 0.5, 0.2652], ["In", 0.75, 0.75, 0.2652], ["As", 0.1142, 0.375, 0.221], ["As", 0.3858, 0.125, 0.221], ["As", 0.1142, 0.875, 0.221], ["As", 0.3858, 0.625, 0.221], ["As", 0.6142, 0.375, 0.221], ["As", 0.8858, 0.125, 0.221], ["As", 0.6142, 0.875, 0.221], ["As", 0.8858, 0.625, 0.221], ["Al", 0.0, 0.25, 0.1768], ["In", 0.25, 0.0, 0.1768], ["Al", 0.0, 0.75, 0.1768], ["In", 0.25, 0.5, 0.1768], ["Al", 0.5, 0.25, 0.1768], ["In", 0.75, 0.0, 0.1768], ["Al", 0.5, 0.75, 0.1768], ["In", 0.75, 0.5, 0.1768], ["As", 0.1142, 0.125, 0.1326], ["As", 0.3858, 0.375, 0.1326], ["As", 0.1142, 0.625, 0.1326], ["As", 0.3858, 0.875, 0.1326], ["As", 0.6142, 0.125, 0.1326], ["As", 0.8858, 0.375, 0.1326], ["As", 0.6142, 0.625, 0.1326], ["As", 0.8858, 0.875, 0.1326], ["Al", 0.9967, 0.001, 0.0892], ["In", 0.246, 0.2507, 0.0862], ["Al", 0.9947, 0.4989, 0.087], ["In", 0.2546, 0.7434, 0.0856], ["Al", 0.4987, 0.9973, 0.0873], ["In", 0.7482, 0.2498, 0.088], ["Al", 0.4948, 0.5047, 0.0892], ["In", 0.7451, 0.748, 0.0858], ["As", 0.0949, 0.3682, 0.0414], ["As", 0.3786, 0.1138, 0.042], ["As", 0.0932, 0.8638, 0.0461], ["As", 0.4, 0.6279, 0.0418], ["As", 0.6011, 0.3699, 0.0468], ["As", 0.8805, 0.1195, 0.0424], ["As", 0.6084, 0.8753, 0.0406], ["As", 0.8714, 0.6115, 0.0409], ["Al", 0.986, 0.238, 0.9924], ["In", 0.2009, 0.0167, 0.0053], ["Al", 0.9717, 0.7455, 0.9953], ["In", 0.2685, 0.4741, 0.0112], ["Al", 0.4746, 0.2632, 0.9993], ["In", 0.7774, 0.9604, 0.9978], ["Al", 0.5078, 0.8242, 0.9766], ["In", 0.7209, 0.4952, 0.9972], ["Al", 0.769, 0.7753, 0.9309], ["N", 0.0248, 0.1924, 0.5795], ["Al", 0.6739, 0.5737, 0.6862], ["N", 0.2655, 0.5353, 0.9481], ["N", 0.27, 0.2164, 0.6032], ["Al", 0.5125, 0.9263, 0.6122], ["N", 0.1384, 0.3987, 0.8052], ["Al", 0.0844, 0.2996, 0.7638], ["Al", 0.4448, 0.24, 0.7262], ["Al", 0.5187, 0.2184, 0.6094], ["N", 0.187, 0.6439, 0.4651], ["N", 0.949, 0.0054, 0.8918], ["Al", 0.4606, 0.4876, 0.8655], ["Al", 0.2325, 0.8209, 0.5912], ["N", 0.4987, 0.2171, 0.5516], ["N", 0.0978, 0.1484, 0.9664], ["Al", 0.0624, 0.0269, 0.9312], ["N", 0.5664, 0.5187, 0.7739], ["Al", 0.953, 0.1357, 0.8529], ["Al", 0.4498, 0.007, 0.6789], ["Al", 0.7846, 0.7983, 0.7708], ["Al", 0.3314, 0.401, 0.9323], ["Al", 0.3701, 0.2215, 0.8814], ["N", 0.9749, 0.2882, 0.8733], ["Al", 0.9558, 0.3329, 0.5937], ["N", 0.7078, 0.3153, 0.7983], ["N", 0.3595, 0.7968, 0.9606], ["Al", 0.6578, 0.1989, 0.6914], ["Al", 0.4355, 0.5634, 0.5341], ["N", 0.2096, 0.8246, 0.5353], ["N", 0.6459, 0.8445, 0.744], ["Al", 0.3976, 0.6478, 0.7253], ["Al", 0.8783, 0.6331, 0.6995], ["Al", 0.9345, 0.1942, 0.6716], ["N", 0.7446, 0.0685, 0.768], ["Al", 0.6648, 0.4141, 0.7532], ["Al", 0.1951, 0.6203, 0.6603], ["N", 0.9722, 0.9891, 0.7358], ["Al", 0.6611, 0.2114, 0.8507], ["Al", 0.7279, 0.9958, 0.8172], ["Al", 0.8853, 0.7283, 0.547], ["Al", 0.7762, 0.7703, 0.8498], ["N", 0.0659, 0.4253, 0.5723], ["N", 0.6669, 0.4648, 0.645], ["Al", 0.9766, 0.9049, 0.8432], ["Al", 0.4293, 0.4578, 0.7776], ["N", 0.5133, 0.5832, 0.6917], ["N", 0.7448, 0.7006, 0.6674], ["Al", 0.1608, 0.6839, 0.5178], ["Si", 0.5733, 0.8773, 0.9072], ["Al", 0.1877, 0.2049, 0.7042], ["N", 0.3609, 0.3188, 0.7663], ["Al", 0.5183, 0.1124, 0.9273], ["Si", 0.2159, 0.0928, 0.8089], ["Al", 0.2684, 0.4005, 0.724], ["N", 0.5309, 0.1008, 0.7145], ["N", 0.5056, 0.7044, 0.5254], ["Al", 0.9307, 0.1082, 0.5424], ["Al", 0.7455, 0.4859, 0.5544], ["Al", 0.8276, 0.0313, 0.7206], ["Si", 0.5274, 0.8268, 0.7767], ["Al", 0.7334, 0.4268, 0.8403], ["N", 0.7138, 0.895, 0.8868], ["Al", 0.5517, 0.4933, 0.6048], ["Al", 0.2961, 0.8445, 0.705], ["Al", 0.1461, 0.9704, 0.5426], ["N", 0.0156, 0.5991, 0.6716], ["N", 0.8839, 0.4965, 0.8254], ["N", 0.2731, 0.5588, 0.5449], ["N", 0.0135, 0.9993, 0.5166], ["Al", 0.8197, 0.305, 0.5183], ["Al", 0.6232, 0.1335, 0.5263], ["Al", 0.9347, 0.6096, 0.8706], ["Al", 0.2726, 0.0503, 0.4741], ["Al", 0.46, 0.7007, 0.6554], ["N", 0.2238, 0.3106, 0.9082], ["N", 0.5583, 0.9591, 0.8016], ["N", 0.7837, 0.1053, 0.854], ["Al", 0.2452, 0.2107, 0.9505], ["N", 0.0123, 0.6477, 0.5333], ["N", 0.9417, 0.2173, 0.4991], ["Al", 0.1534, 0.7313, 0.8579], ["N", 0.3053, 0.9801, 0.8111], ["Al", 0.2913, 0.0629, 0.6253], ["N", 0.1701, 0.9761, 0.6002], ["N", 0.3483, 0.4601, 0.827], ["Si", 0.2785, 0.333, 0.8111], ["N", 0.9057, 0.0575, 0.631], ["N", 0.9271, 0.34, 0.6485], ["N", 0.8085, 0.3497, 0.5749], ["N", 0.4287, 0.4502, 0.4913], ["N", 0.8423, 0.4585, 0.5059], ["Al", 0.1008, 0.2739, 0.492], ["Al", 0.0505, 0.4375, 0.6692], ["Al", 0.7431, 0.7343, 0.6103], ["Al", 0.0107, 0.8312, 0.7305], ["N", 0.2158, 0.7086, 0.9051], ["Al", 0.4112, 0.738, 0.853], ["Si", 0.8914, 0.9147, 0.6473], ["N", 0.6724, 0.2647, 0.4984], ["Al", 0.7381, 0.1996, 0.9662], ["N", 0.7612, 0.0709, 0.5552], ["Al", 0.0225, 0.0876, 0.773], ["Si", 0.6078, 0.6125, 0.8101], ["Al", 0.3574, 0.9486, 0.9276], ["N", 0.4013, 0.8062, 0.7491], ["Al", 0.1985, 0.7964, 0.9532], ["Si", 0.7983, 0.0181, 0.8981], ["Al", 0.6656, 0.8317, 0.6879], ["Si", 0.5045, 0.7516, 0.5731], ["N", 0.585, 0.2324, 0.9589], ["N", 0.3401, 0.3194, 0.9805], ["N", 0.0659, 0.043, 0.8242], ["Al", 0.7653, 0.5, 0.4611], ["N", 0.3246, 0.2787, 0.6904], ["N", 0.2879, 0.989, 0.6793], ["N", 0.315, 0.7047, 0.6801], ["Al", 0.5392, 0.3494, 0.5206], ["N", 0.7383, 0.6782, 0.8037], ["N", 0.6533, 0.6013, 0.4692], ["Al", 0.844, 0.5866, 0.7777], ["Al", 0.7633, 0.3496, 0.6301], ["N", 0.8637, 0.8268, 0.9692], ["N", 0.889, 0.8059, 0.6075], ["N", 0.5185, 0.8581, 0.6643], ["Al", 0.5947, 0.3619, 0.9232], ["Al", 0.2465, 0.5602, 0.8006], ["N", 0.5793, 0.3264, 0.715], ["N", 0.7746, 0.9397, 0.6783], ["Al", 0.3116, 0.3392, 0.6381], ["N", 0.0489, 0.5237, 0.8997], ["N", 0.8133, 0.1904, 0.7087], ["Al", 0.2595, 0.4417, 0.5066], ["N", 0.3595, 0.9133, 0.4683], ["Al", 0.6966, 0.9222, 0.536], ["Al", 0.1152, 0.9804, 0.6966], ["N", 0.6737, 0.2073, 0.6341], ["Al", 0.6064, 0.0147, 0.7525], ["N", 0.7602, 0.0661, 0.943], ["Al", 0.1708, 0.5409, 0.5881], ["N", 0.6081, 0.7564, 0.9363], ["N", 0.2782, 0.2054, 0.8346], ["N", 0.519, 0.7255, 0.8132], ["N", 0.2613, 0.7135, 0.819], ["N", 0.091, 0.6877, 0.9688], ["Al", 0.1541, 0.2846, 0.572], ["N", 0.3559, 0.1166, 0.9252], ["N", 0.6322, 0.4991, 0.9445], ["N", 0.8357, 0.8831, 0.8155], ["N", 0.5225, 0.1364, 0.867], ["N", 0.8625, 0.2958, 0.9626], ["Al", 0.8018, 0.2172, 0.7677], ["N", 0.1002, 0.4314, 0.4853], ["N", 0.4448, 0.8819, 0.8776], ["N", 0.4518, 0.3625, 0.8981], ["N", 0.6285, 0.8435, 0.584], ["N", 0.1503, 0.145, 0.4592], ["N", 0.2038, 0.466, 0.6422], ["N", 0.906, 0.7195, 0.746], ["N", 0.5844, 0.4707, 0.5518], ["N", 0.0147, 0.8609, 0.6716], ["Al", 0.4497, 0.0038, 0.8391], ["N", 0.1904, 0.9452, 0.9404], ["N", 0.4955, 0.6415, 0.6062], ["Al", 0.3388, 0.1864, 0.549], ["Al", 0.5325, 0.4223, 0.6743], ["N", 0.5226, 0.9634, 0.9452], ["N", 0.9514, 0.2388, 0.7871], ["N", 0.3971, 0.8517, 0.582], ["N", 0.0049, 0.7507, 0.852], ["N", 0.086, 0.1279, 0.6725], ["N", 0.4636, 0.369, 0.6274], ["Al", 0.6194, 0.6118, 0.9064], ["N", 0.7594, 0.6365, 0.5657], ["Al", 0.2696, 0.8453, 0.7826], ["N", 0.716, 0.3266, 0.8852], ["Al", 0.0967, 0.3751, 0.8934], ["N", 0.7963, 0.6677, 0.8917], ["Al", 0.8555, 0.3158, 0.9088], ["N", 0.1566, 0.6941, 0.6124], ["Al", 0.9757, 0.3679, 0.8234], ["Al", 0.9987, 0.4948, 0.5243], ["Al", 0.3509, 0.8944, 0.5265], ["N", 0.1672, 0.8576, 0.7382], ["N", 0.2368, 0.2902, 0.5245], ["Al", 0.7667, 0.099, 0.6095], ["N", 0.3095, 0.5385, 0.7492], ["N", 0.4579, 0.071, 0.6257], ["Al", 0.6616, 0.6789, 0.5195], ["N", 0.7781, 0.5221, 0.7294], ["N", 0.5887, 0.9956, 0.5035], ["Al", 0.0605, 0.0821, 0.6176], ["N", 0.2908, 0.0472, 0.5287], ["N", 0.1151, 0.3565, 0.7146], ["Al", 0.0165, 0.7339, 0.6353], ["N", 0.4513, 0.6273, 0.8904], ["N", 0.6158, 0.5282, 0.8528], ["N", 0.7722, 0.7998, 0.5107], ["Si", 0.1392, 0.6011, 0.9314], ["Al", 0.3534, 0.6612, 0.9303], ["N", 0.1645, 0.1555, 0.7606]]}, "definitions": "The barrier for holes is the channel's valence edge less the insulator's, and that for electrons is the insulator's conduction edge less the channel's. By our own rule, the glass's valence edge passes over one filled level for every 20 anions, which in oxides usually puts it 0.2 to 0.7 eV under the highest, and with nitrogen can put it further. Its conduction edge passes over up to as many empty levels that are spread over fewer than ten atoms.", "run_times": ["r²SCAN and HSE06 on the channel's crystal in our DFT code (8 atoms): 322 s on 16 vCPUs (Intel Xeon).", "melt, quench and vibrations of the glass with PET-MAD, 6 runs (132 atoms): 1,127 to 1,235 s each on 4 vCPUs (Intel Xeon).", "r²SCAN relaxation of the glass in our DFT code, 6 runs (132 atoms): 92 to 486 s each on 16 vCPUs (AMD EPYC, Intel Xeon).", "levels of the glass in our DFT code, once with HSE06 and twice with dielectric-dependent PBE0, 6 runs (132 atoms): 131 to 229 s each on 16 vCPUs (AMD EPYC, Intel Xeon).", "melt and quench of the insulator on the channel with PET-MAD, 10 runs (289 atoms): 1,170 to 1,772 s each on 16 vCPUs (AMD EPYC, Intel Xeon).", "r²SCAN relaxation of the stack in our DFT code, 10 runs (289 atoms): 226 to 484 s each on 16 vCPUs (Intel Xeon)."]}